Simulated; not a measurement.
{"film": "amorphous In₂O₃ (in cells of 150 atoms)", "defect": "one added H", "series": "Added H atoms in amorphous In₂O₃ (in cells of 150 atoms), from site to site", "method": "Plane-wave PAW DFT in our DFT code, at the one k-point (¼, ¼, ¼) and at the film's own fixed lattice. r²SCAN found the structures, with the middle of a smooth cutoff at 330 eV in the searches and then at 540 eV. HSE06, DD-PBE0 and HISS are single points at those structures, at 510 eV. DD-PBE0 has 1/ε∞ = 0.238 of exact exchange, by the film's calculated ε∞, and HISS is a double range-separated hybrid. An even number of electrons was relaxed without spin, and then tested for a lower magnetic state in r²SCAN, but in the hybrids only at saddles with a narrow gap. \"HSE06, relaxed\" is no single point, but has each structure converged again in HSE06. At each charge DFT relaxed starting structures about the site, and for a full shell that stayed there a learned potential proposed more. The lowest form at the site was taken, which needn't be the lowest in the cell. Where hops were searched, it then settled, step by step, into any lower minimum that it reaches with its electrons kept, either over less than 0.2 eV or, if that minimum is no hop away, by a way no higher than its lowest hop. Values are for the settled form unless they say otherwise. H was searched throughout one sphere, of radius 3.5 Å about an O, so its forms lie at different places. At +1 it's a hydroxyl. At −1 it was searched as H⁻ on metal, and separately as a hydroxyl beside two electrons that metals trap within 4.2 Å of the H, and a level takes the lower of those in each method unless it says otherwise. That second search mostly began by drawing two metals together as the O between them made way, or by making room for a lone pair on any Sn, Sb or Ge. It had no learned potential, hops or settling, so how fast its form arises is unknown, and charge 0 wasn't started from it. A formation energy has the Fermi level at the conduction edge, counts O from ½O₂ and H from ½H₂ at rest, and has Kumagai and Oba's correction for a charge's images. A level (q/q′) is the Fermi level at which those charges tie. Levels are counted from the same method's conduction edge in the perfect cell, with its atoms at rest, so a negative one is in the gap and a positive one in the band. That edge is at Γ, from a 2×2×2 mesh. Electrons that spread over more than a quarter of the atoms are the band's, and give no value. Atoms' shares and charges, lengths and harmonic wavenumbers are r²SCAN's. A free energy adds the ideal gas and three modes for each atom that comes or goes, and no other change in the film's vibrations or edges. To see whether the glass itself had relaxed, each full shell's form was undone, with any missing O put back in the best of up to 25 holes. A form one hop away wasn't, and may include such a gain. It's the end of one of the lowest few hops, and others may end lower. A metal counts as bonded to O and to H within 2.65 and 2.45 Å for In. A bond to O is broken or made if it passes that by 0.15 Å on both sides. Coordinates are in Å from the O, the vacant site, the H or the middle of two H.", "film's_making": "The film is modelled by 6 cubic and periodic cells of 150 atoms, with no surface and no hydrogen of their own. They're fully oxidised (In at +3), so no cation dopes them, and they have no carriers. A learned potential cooled each from a melt, at 30 K/ps from 1,900 to 700 K, at no pressure. 6 more of this film's cells were dropped for beginning to crystallise. r²SCAN relaxed the cells to zero pressure, though a cube keeps a shear stress, mostly of 1 to 2 GPa, and aged them: it put a vacancy (neutral, and +2) or a proton at each O, or a hydride beside each metal atom, relaxed, undid that and relaxed again, and kept forms that were over 0.04 eV lower with no O–O or metal–metal bond. A wider search can still find lower ones. A sputtered or ALD film isn't made so, and its structure may differ.", "known_errors": "A random sample of defects was repeated, across some tens of amorphous oxides of In or Sn with various other cations. At the same structures, 34 r²SCAN levels differed in VASP by 0.03 eV, and 70 formation energies by 0.05 (root mean squares; 2 and 4% of the gap). From each method's conduction edge, 136 levels lay on average 0.53 eV higher in r²SCAN than in the RPA with G₀W₀'s edge, and 0.38 higher in HSE06 (20 and 14% of G₀W₀'s gap). DD-PBE0's and HISS's differed from the RPA's by 2 and 4% of it (root mean squares), though their gaps are 19 and 23% wider. None of those was a one-electron level, or that of a hydroxyl's own search. At 16 sites in ten oxides with other cations than In, Ga and Zn, about 50% more starts were added to r²SCAN's search for a hydroxyl at −1. Fourteen kept their energy within 0.05 eV. One came out 0.09 eV higher, and one 0.74 lower, which lowers its level by about a third of r²SCAN's gap. The following tests are of the same methods in amorphous In–Ga–Zn oxides. At 34 sites r²SCAN's search was repeated with twice the effort and another seed. Of their 60 forms, 49 kept their energy within 0.05 eV. Seven came out lower, by up to 0.4 eV (about 30% of r²SCAN's gap), and four higher, by up to 0.75. Forms in five compositions were relaxed again in cells eight times as large, in r²SCAN at the lower cutoff and with no new search. Some bare vacancies then gave their electrons to the band, and fell by 0.4 to 1.5 eV (30% of r²SCAN's gap or more), so the small cell can hold forms that a film wouldn't. They were all three neutral ones whose filled level lay within 0.3 eV of the conduction edge, three of 13 from there to 0.7, and seven of nine at +1 within 0.6, but none of 13 deeper forms. With electrons kept at the defect, 39 levels moved by 0.05 eV (root mean square; 4% of that gap), and 81 formation energies by 0.06, but 20 others, in which more than five atoms move over 0.5 Å, by 0.18 (15%). Those tests were made before the hydroxyl was searched at −1. With about twice the starts its energy stayed within 0.05 eV at 17 of 24 sites, fell at six, by up to 0.3 eV (about 25% of r²SCAN's gap), and rose at one, by 0.4. A site then also starts from the whole cell's other minima, which lowered about one in eight, by a median of 0.3 eV and up to 1.2. Others may be missed by as much. In cells eight times as large, 20 forms with two electrons trapped beside one H were relaxed again too. Five of the nine whose filled level lay over r²SCAN's conduction edge or within 0.3 eV of it gave them to the band, but none of 11 deeper ones. With their electrons kept, their levels moved by 0.05 eV (root mean square; 3% of r²SCAN's gap). With the hydroxyl, 13 r²SCAN levels differed in VASP by 0.02 eV (2% of the gap), and 11 lay on average 0.57 eV over the RPA's, HSE06's 0.36 over, DD-PBE0's 0.04 under and HISS's 0.06 over (19, 12, 1 and 2% of G₀W₀'s gap). The correction for images puts its whole charge at the H, which by a model of two point charges lowers its level by about 0.02 eV.", "lab_check": "Nothing that this method gives for defects in this film has been checked against measurements. Against six measured amorphous oxides with Sn or Mg, HSE06's gaps were on average 31% too narrow, and HISS's and DD-PBE0's 12 and 15% off (root mean squares). What follows is of the same method in oxides of In, Ga and Zn alone. We found no measured thermodynamic level or formation energy of this defect in an amorphous film, so those and their trends with composition are unchecked. r²SCAN and HSE06 make H a shallow donor in crystalline ZnO, In₂O₃ and β-Ga₂O₃, as H or muonium is observed to be, while DD-PBE0 and HISS put its (+1/−1) level 0.3 eV under β-Ga₂O₃'s conduction edge. In dense amorphous InGaZnO₄ each method makes the lowest H⁺ stabler than the lowest H⁻ up to the conduction edge, in all eight cells, and in HSE06 no neutral atom was stable at any of 58 sites, as measured carriers and muons imply. A hydroxyl beside two trapped electrons, which was searched after that check, is stabler than the cell's lowest H⁺ at the edge in one of them in DD-PBE0 and HISS, and in none in r²SCAN or HSE06. With no bar set, H⁻'s filled level there (at the 50 or so sites where it stood out from the valence band) was on average 27% shallower in HSE06 than a measured state that grows with H but may be OH's, and 3 to 6% deeper in HISS and DD-PBE0. Five of hydrogen's harmonic wavenumbers in crystalline ZnO and In₂O₃ were 5.3% from measured ones in r²SCAN (root mean square, with the stretches' anharmonicity taken out), which just misses our bar of 5%. HSE06's gap of amorphous InGaZnO₄ is 21% under measured ones, and DD-PBE0's and HISS's are 8 to 9% over.", "cell": {"atoms": "In60 O90", "side_Å": 12.55, "film's_density_g/cm³": 7.01}, "site": "cell 6, site 109, an O that was chosen at random, apart from its cell's others", "cell's_gap_eV": {"r²SCAN": 0.96, "HSE06": 1.88, "DD-PBE0": 2.46, "HISS": 2.8, "HSE06, relaxed": 1.97}, "calculated_static_permittivity_in_the_correction": 16.6, "charges": [{"charge": "+1", "starting_structures": "53, of which 10 went to another place or bonding", "hydrogen_is": "a hydroxyl", "hydrogen": [{"nearest_O_Å": 0.979, "next_O_Å": 1.8, "between_those_O_Å": 2.77, "nearest_O's_metals": "In at 2.20 Å (5 O), In at 2.21 Å (6 O), In at 2.33 Å (6 O)", "Bader_charge_e": 0.59}], "from_the_chosen_site_Å": 3.05, "film's_change": {"furthest_move": "In by 0.32 Å", "bonds_made": "1 In–O"}, "atoms_within_3.5_Å_xyz": "H 0.00 0.00 0.00; O 0.96 0.12 0.18; O -1.70 -0.41 -0.40; In -0.62 -1.37 -2.04; In -1.92 -0.11 1.75; O -0.30 1.25 2.40; In 2.16 -1.56 -0.60; In 1.52 2.21 0.55; O -0.41 2.73 -0.05; In -1.94 1.66 -1.10; In 1.33 -0.25 2.45; O -0.71 0.85 -2.64; O 0.27 -2.78 -0.63; O 1.47 -0.87 -2.57; O -0.50 -1.53 2.64; O 2.19 -1.99 1.47; In 1.41 1.37 -2.85", "H's_wavenumbers_cm⁻¹": [3393, 1059, 840], "formation_energy_eV": {"r²SCAN": -1.39, "HSE06": -1.27, "DD-PBE0": -1.01, "HISS": -0.91, "HSE06, relaxed": -1.23}, "of_which_the_images'_correction_in_r²SCAN_eV": 0.09, "to_add_for_a_free_energy_eV": {"for its H, against 0.05 bar of H₂": {"100 °C": 0.45}}}, {"charge": "0", "searched_without": "any start from the hydroxyl beside trapped electrons, which with one electron may be a form too, and the lowest", "starting_structures": "2, of which 2 gave electrons to the conduction band", "no_form": "r²SCAN found none here, and the hybrids weren't tried."}, {"charge": "−1", "searched_as": "H⁻ on metal", "starting_structures": "45, of which 24 gave electrons to the conduction band and 1 went to another place or bonding", "hydrogen_is": "H on metal", "hydrogen": [{"nearest_O_Å": 2.464, "its_metals": "In at 1.93 Å (5 O), In at 1.97 Å (5 O)", "Bader_charge_e": -0.47}], "from_the_chosen_site_Å": 2.31, "film's_change": {"furthest_move": "O by 1.33 Å", "move_over_0.5_Å": "4 O", "bonds_broken": "2 In–O", "bonds_made": "3 In–O"}, "atoms_within_3.5_Å_xyz": "H 0.00 0.00 0.00; In -1.55 0.81 0.81; In 1.82 0.12 -0.74; O -1.60 -1.38 1.27; O 1.41 2.04 0.04; O 1.77 -1.99 -0.01; O -2.15 1.12 -1.23; In -0.26 -2.71 0.13; O 0.92 0.04 -2.62; O -1.26 -2.03 -1.69; O -0.44 1.66 2.39; In -1.18 0.00 -2.74; In 1.57 1.51 2.09; O 0.97 -0.99 2.86; O 2.95 0.19 1.29", "H's_wavenumbers_cm⁻¹": [1423, 837, 630], "highest_filled_Kohn–Sham_level_with_over_8%_on_H,_where_near_or_over_the_valence_edge_eV": {"r²SCAN": -0.63, "HSE06": -1.38, "DD-PBE0": -1.95, "HISS": -2.13, "HSE06, relaxed": -1.48}, "formation_energy_eV": {"r²SCAN": 2.35, "HSE06": 2.27, "DD-PBE0": 2.0, "HISS": 1.9, "HSE06, relaxed": 2.22}, "of_which_the_images'_correction_in_r²SCAN_eV": 0.07, "to_add_for_a_free_energy_eV": {"for its H, against 0.05 bar of H₂": {"100 °C": 0.29}}}, {"charge": "−1", "searched_as": "a hydroxyl beside two trapped electrons", "starting_structures": "87, of which 77 gave electrons to the conduction band, 2 went to another place or bonding and 2 trapped their charge elsewhere in the film. The structure given was relaxed from a minimum of another search in this cell", "hydrogen_is": "a hydroxyl", "hydrogen": [{"nearest_O_Å": 0.977, "next_O_Å": 1.86, "between_those_O_Å": 2.83, "nearest_O's_metals": "In at 2.21 Å (6 O), In at 2.24 Å (6 O), In at 2.35 Å (5 O)", "Bader_charge_e": 0.58}], "trapped_electrons": {"of_the_highest_filled_level": "In with 5 O has 21% (and gains 0.68 e), In with 5 O has 10% (and gains 0.33 e)", "closest_of_those_metals": "In–In at 2.92 Å, against 3.62 in the perfect film"}, "from_the_chosen_site_Å": 3.08, "film's_change": {"furthest_move": "O by 2.54 Å", "move_over_0.5_Å": "5 O and 2 In", "bonds_broken": "6 In–O", "bonds_made": "9 In–O"}, "atoms_within_3.5_Å_xyz": "H 0.00 0.00 0.00; O 0.95 0.10 0.21; O -1.75 -0.48 -0.38; In -0.70 -1.48 -2.03; O -0.34 2.61 -0.07; In -1.97 -0.17 1.76; In 2.10 -1.62 -0.58; In 1.29 -0.24 2.39; In -1.99 1.59 -1.07; O -0.40 1.14 2.52; In 1.76 2.29 0.01; O -0.90 0.70 -2.66; O 0.22 -2.89 -0.61; O 1.34 -0.93 -2.52; O -0.54 -1.63 2.61; O 2.13 -2.08 1.48; In 1.20 1.30 -2.93", "H's_wavenumbers_cm⁻¹": [3461, 993, 813], "trapped_electrons'_Kohn–Sham_level_eV": {"r²SCAN": -0.13, "HSE06": -0.6, "DD-PBE0": -1.16, "HISS": -1.1, "HSE06, relaxed": -0.73}, "formation_energy_eV": {"r²SCAN": 1.8, "HSE06": 1.84, "DD-PBE0": 1.56, "HISS": 1.83, "HSE06, relaxed": 1.79}, "of_which_the_images'_correction_in_r²SCAN_eV": 0.04, "relaxed_at_+1,_in_r²SCAN_at_the_lower_cutoff": {"over_the_form_given_at_+1_eV": 2.25, "film's_furthest_atom_from_its_first_place_Å": 2.4}}], "level_(+1/−1)_from_the_conduction_edge_eV": {"r²SCAN": 1.6, "HSE06": 1.56, "DD-PBE0": 1.29, "HISS": 1.37, "HSE06, relaxed": 1.51}, "that_level_with_each_form_at_−1_eV": {"searched as H⁻ on metal": {"r²SCAN": 1.87, "HSE06": 1.77, "DD-PBE0": 1.51, "HISS": 1.41, "HSE06, relaxed": 1.72}, "searched as a hydroxyl beside two trapped electrons": {"r²SCAN": 1.6, "HSE06": 1.56, "DD-PBE0": 1.29, "HISS": 1.37, "HSE06, relaxed": 1.51}}, "stable_charge_at_the_conduction_edge,_before_any_hop": {"r²SCAN": "+1", "HSE06": "+1", "DD-PBE0": "+1", "HISS": "+1", "HSE06, relaxed": "+1"}, "those_methods_agree_on_it": true, "notes": ["In the second form at −1, in r²SCAN, the highest filled level lies over the conduction edge or within 0.3 eV of it, so in a larger cell the band may take its electrons.", "In the second form at −1, the film doesn't go back once the defect is undone, but in r²SCAN stays 1.61 eV over where it began."], "note_on_the_runs": "A run of rough relaxations has up to four, with the time of all and the steps of the longest.", "run_times": ["rough r²SCAN relaxations of a search, in our DFT code, 56 runs (150 to 151 atoms): 58 to 2,005 s each on 4 vCPUs (AMD EPYC, Intel Xeon).", "relaxations with a learned potential, and not DFT, 2 runs (151 atoms): 4 to 5 s each on one shared H100.", "r²SCAN relaxation and single point, in our DFT code, 5 runs (150 to 151 atoms): 134 to 204 s each on 8 vCPUs (AMD EPYC, Intel Xeon).", "single points in HSE06, DD-PBE0, HISS, with the search for lower states, in our DFT code, 2 runs (151 atoms): 635 to 694 s each on 16 vCPUs (AMD EPYC).", "HSE06 relaxation and single point, in our DFT code, 2 runs (151 atoms): 437 to 562 s each on 16 vCPUs (AMD EPYC, Intel Xeon).", "r²SCAN force constants by finite differences, in our DFT code, 3 runs (151 atoms): 240 to 267 s each on 8 vCPUs (AMD EPYC, Intel Xeon).", "the molecule H₂ in each method, in our DFT code (2 atoms): 105 s on 8 vCPUs (AMD EPYC).", "single points in HSE06, DD-PBE0, HISS, with the search for lower states, in our DFT code, 2 runs (150 to 151 atoms): 46 to 49 s each on one H100.", "HSE06 relaxation and single point, in our DFT code, 2 runs (150 to 151 atoms): 26 to 32 s each on one H100.", "single points in r²SCAN, HSE06, DD-PBE0, HISS, with the search for lower states, in our DFT code (150 atoms): 2,131 s on 32 vCPUs (AMD EPYC).", "single points in HSE06, with the search for lower states, in our DFT code (150 atoms): 726 s on 32 vCPUs (AMD EPYC)."]}